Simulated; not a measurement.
{"formula": "SrS3", "space_group": "P-42_1m", "property": "point defect", "of": {"defect": "O on S's site", "site": ["S", "4e", 0.1846, 0.6846, 0.4734]}, "method": {"name": "HSE06 supercell at one k-point, with the atoms held where r²SCAN left them after a search in PBEsol, and corrected for its size", "program": "VASP 6.6.1, with our DFT code for the band gap and the permittivities, and pydefect 0.10.1 for the correction", "known_error": "This sort of defect wasn't checked systematically, but donors' levels deeper than 0.1 eV were 0.3 eV from measured ones on average, and anion vacancies' 0.5 eV; it binds localised holes less deeply than our study in r²SCAN, by up to 2 eV in the widest gaps."}, "notes": ["VASP then ran HSE06 on six of the defect's structures and on the perfect cell, with the atoms held. Those are the states that were stable in r²SCAN or might become so, and the hybrid hasn't tested any other charge. The valence-band top is the perfect cell's highest level, moved by r²SCAN's step from its k-point to the true top, and the gap of 2.6 eV is HSE06's by our DFT code.", "An electron that might trap itself beside it wasn't sought. Only the nearest neighbours are listed, so longer bonds may be left out.", "The remaining notes are on the crystal's structure and ground state.", "The gap in r²SCAN is typically 20 to 30% too narrow, by our tests."], "caution": "Some of these results are doubtful; see the notes after them.", "structure": {"cell": {"a": 6.752, "c": 3.961}, "sites": [["Sr", "2a", 0, 0, 0], ["S", "2c", 0, 0.5, 0.1936], ["S", "4e", 0.1846, 0.6846, 0.4734]], "relaxed_in": "r²SCAN", "starting_structure": "a calculated one from the Materials Cloud three-dimensional crystals database, as copied in the data set Massive Atomic Diversity"}, "values": {"host_band_gap_eV": 2.59, "stable_charges": null, "transition_levels": [{"charges": "+1/0", "above_valence_band_eV": 0.46, "below_conduction_band_eV": 2.13}, {"charges": "0/-2", "above_valence_band_eV": null, "below_conduction_band_eV": null}]}, "ground_state": {"method": "r²SCAN", "program": "our DFT code", "energy_above_hull_meV_per_atom": 40, "magnetic_order": "none"}, "notes_on_the_results": {"notes": ["Charges from +2 to −2 were calculated, in a supercell of 48 atoms whose images lie 9.5 Å apart. There, at one mean-value k-point, away from Γ, VASP relaxed 18 defect structures with PBEsol, and then, with r²SCAN, the best at each charge that the defect held. A relaxation stops, often at its first step in the second functional, once it is predicted to gain under 4 meV more in the first or 8 meV in the second, and that gain is counted. One that runs out of steps may have up to 50 meV left. The size correction (after Kumagai and Oba) uses a static permittivity of 11.3 to 14.2 by axis. Of two sites it is on the one that is lowest at a charge of 0, by 1.18 eV in PBEsol. Its other charges were started only there, and on another site its levels may differ.", "The study in r²SCAN has these doubts. At a charge of −2, but for the move of the conduction-band bottom to HSE06's, electrons are bound hardly more deeply than in the perfect crystal, if at all, and may lie on the host. So that charge isn't counted. By this method a hole also traps itself in the perfect crystal, by perhaps 0.19 eV, so no more than the rest of its depth binds it to the defect. Whether a charge more negative than 0 is stable isn't known, since that turns on an energy that this method can't give. The hybrid ran only on its structures, so a level beside a charge of −2 isn't settled here either.", "As the Fermi level rises through the gap, the defect's charge seems to go from +1 to 0, then −2. (+1/0) lies 0.46 eV above the valence-band top and 2.13 eV below the conduction-band bottom. (0/−2) isn't settled, and came out 2.14 eV above the valence-band top and 0.45 eV below the conduction-band bottom. It takes more than one electron at once (negative U), and there the charge −1 lies 0.29 eV higher.", "Counting from the valence-band top, the study from r²SCAN's energies, in the same gap, has (+1/0) at 0.69 eV; (0/−2) at 2.09 eV. That study's energy at a charge of +1 isn't plain r²SCAN's, whose self-interaction tends to spread a carrier. The trapped hole's energy is taken from its orbital, as calculated in the same structure without that carrier. Not all of that study's levels are settled.", "At a charge of 0, it has 1 S at 1.62 Å, where S had 1 S at 2.08 Å, and lies 0.6 Å off the site. At a charge of +1, with one unpaired electron and 90% of the atoms' spin on two S and one O, it has 1 S at 1.54 Å, where S had 1 S at 2.08 Å, and lies 0.7 Å off the site. At a charge of −2, it has 3 Sr at 2.28 to 2.32 Å, where S had 1 S at 2.08 Å (of which 1 S is now 3.21 Å away), and lies 1.0 Å off the site, and 2 Sr atoms have moved 1.0 Å towards the defect's site.", "At a charge of +1, HSE06 leaves a force of 0.9 eV/Å, net of any in the perfect cell, on an atom, so that state might gain up to some tenths of an eV by relaxing. With self-interaction taken out, the study in r²SCAN traps a hole 0.69 eV from the valence-band top, at a charge of +1. Methods can differ by half an eV or more on such a carrier, even on one structure.", "HSE06 often makes so wide a gap too narrow, by a few tenths of an eV or, in the widest, by over 2 eV, so levels may lie further from one edge or both than is given, and one just inside the true gap may be missed.", "The remaining notes are on the crystal's structure and ground state.", "Another structure of this formula, one from the Materials Project in space group Aea2, lies 7 meV per atom below the crystal."]}, "run_times": {"this_property": ["Our DFT code, r²SCAN single point (8 atoms, 48 k-points): 5 s on 4 vCPUs (AMD EPYC).", "Our DFT code, HSE06 single point with band energies (8 atoms, 54 k-points, bands at 3 k-points): 29 s on 16 vCPUs (AMD EPYC).", "Our DFT code, r²SCAN single point with band energies (8 atoms, 108 k-points, bands at 4 k-points): 8 s on 4 vCPUs (AMD EPYC).", "Our DFT code, r²SCAN DFPT Γ-point phonons, permittivity and Born charges with their ground state (8 atoms, 80 k-points, further k-points of its own for the field's response): 18 s on 16 vCPUs (AMD EPYC).", "pydefect, finite-size charge corrections, 36 runs: 2 to 6 s each on 4 vCPUs, summing to 1.9 min.", "Its runs, timed or not, include those on the perfect crystal, and the semilocal search for the defect's structures."]}}